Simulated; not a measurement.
{"material": "amorphous Ge₅₀Si₁₁Sb₉S₃₀", "nominal_atomic_percent": {"Ge": 50.0, "S": 30.0, "Sb": 9.0, "Si": 11.0}, "how_its_cells_were_made": "A learned potential (a NEP) cooled 6 melts of about 100 atoms (starting temperature 1200 K) at 0.7 K/ps, under 0.3 GPa, and another, PET-MAD, annealed them. VASP, in r²SCAN+rVV10 without spin, then relaxed each glass's atoms and volume at 0 K. The melts were cooled under a load, which was chosen to bring six trial glasses near their measured densities. So fast a quench leaves more disorder than a real glass has, and the composition may really crystallise or unmix.", "cell": "Number 6 of 6. One cell's values scatter about the glass's.", "atoms_in_the_cell": {"Ge": 51, "S": 30, "Sb": 10, "Si": 11}, "structure": {"method": "A learned potential's quench, last relaxed in r²SCAN+rVV10 by our DFT code.", "cubic_cell_side_angstrom": 13.655, "positions_angstrom": {"Ge": [[12.98, 3.1, 2.79], [9.96, 8.73, 3.25], [1.92, 9.7, 3.41], [10.82, 6.9, 0.05], [4.6, 0.07, 0.01], [0.72, 6.68, 1.31], [10.95, 6.61, 2.55], [3.08, 9.86, 13.61], [13.09, 0.95, 11.97], [12.85, 10.75, 11.26], [7.17, 4.82, 3.27], [12.88, 9.05, 6.73], [10.46, 3.2, 13.6], [10.32, 10.51, 11.96], [11.32, 10.96, 7.0], [5.46, 8.33, 3.85], [4.97, 11.31, 0.71], [3.21, 9.66, 11.18], [13.09, 3.78, 5.14], [2.91, 0.75, 7.03], [8.94, 8.18, 5.37], [11.36, 12.41, 4.88], [6.33, 10.15, 2.46], [5.47, 9.58, 7.94], [1.28, 9.36, 8.15], [3.74, 9.63, 5.01], [13.32, 6.6, 3.52], [8.5, 9.64, 1.5], [12.72, 10.28, 1.18], [10.88, 4.81, 5.6], [13.45, 8.87, 4.33], [7.06, 6.68, 4.96], [5.34, 13.39, 6.69], [2.65, 12.05, 10.78], [10.87, 11.74, 0.31], [1.37, 5.24, 5.07], [5.65, 9.37, 10.4], [2.69, 8.11, 1.64], [8.34, 3.34, 12.19], [6.41, 11.62, 10.97], [11.75, 10.35, 3.47], [12.96, 8.13, 13.47], [8.87, 11.71, 10.33], [0.75, 12.5, 12.34], [7.72, 9.76, 6.8], [9.44, 7.92, 9.33], [9.44, 10.25, 8.46], [12.91, 3.32, 12.87], [0.73, 4.16, 1.01], [10.58, 3.18, 2.36], [5.53, 4.59, 7.74]], "S": [[2.62, 0.87, 0.81], [13.37, 0.88, 2.72], [3.88, 3.56, 12.6], [2.34, 1.28, 4.9], [4.45, 11.88, 4.93], [2.08, 11.83, 2.58], [9.92, 3.95, 7.5], [7.94, 11.69, 5.65], [6.42, 1.43, 0.34], [8.89, 0.83, 6.41], [9.38, 4.86, 10.7], [4.06, 3.99, 6.18], [6.76, 6.38, 7.24], [4.06, 5.02, 9.34], [1.99, 2.28, 8.49], [4.35, 6.9, 2.55], [7.07, 4.78, 0.02], [6.53, 0.21, 3.52], [6.84, 11.14, 13.12], [6.81, 2.87, 8.47], [0.06, 12.31, 5.31], [7.21, 3.11, 5.02], [12.96, 4.81, 11.14], [12.74, 1.77, 6.11], [11.38, 7.61, 10.47], [9.63, 1.18, 2.89], [1.13, 5.6, 7.48], [9.19, 11.78, 1.75], [4.38, 3.55, 2.15], [4.96, 11.79, 8.27]], "Sb": [[4.73, 0.06, 11.0], [9.41, 0.67, 10.45], [7.45, 7.48, 11.25], [10.85, 7.17, 6.95], [12.11, 1.28, 9.47], [10.72, 0.55, 13.04], [1.71, 12.08, 8.26], [12.63, 12.2, 8.97], [0.74, 8.53, 10.68], [3.38, 8.11, 7.07]], "Si": [[2.85, 3.0, 0.74], [11.08, 5.77, 11.56], [0.31, 0.66, 4.77], [2.69, 4.22, 7.86], [1.21, 11.24, 0.7], [8.18, 1.25, 4.41], [9.19, 8.59, 13.01], [6.49, 11.81, 4.13], [9.59, 4.95, 3.56], [5.53, 3.37, 0.34], [8.29, 2.8, 6.92]]}}, "density": {"method": "The volume that VASP's r²SCAN+rVV10 gave after the learned potential's quench.", "known_error": "It was about 4% under the measured density in 32 chalcogenide glasses and films.", "g_per_cm3": 4.04}, "thermal_conductivity": {"method": "Calculated by the harmonic theory of Allen and Feldman, in r²SCAN+rVV10 without spin, by our plane-wave PAW DFT code. That relaxed the cell's atoms again at its volume, to 0.003 eV/Å, and found its force constants by perturbation theory, at 300 eV and Γ. They were interpolated to 4×4×4 wavevectors. The long-ranged forces of the Born charges are left out in this cell, where the filled and empty levels at that k-point, which may be a defect's, lie within 0.5 eV, and the levels there are smeared by 0.05 eV. A mode's diffusivity sums its couplings to the others by the heat flux, and we gave that sum's delta function a Gaussian's standard deviation of 0.59 meV, which is four spacings of the lower half of the modes. The modes have Bose–Einstein statistics, and the structure is frozen at every temperature. Anharmonicity, the long free paths of sound waves, any electrons' heat and a film's interfaces are left out.", "known_error": "It usually reads low, and it failed its check on changes. For about 35 chalcogenide glasses and films at room temperature, it gave a median of about 0.75 of the measured value, and 0.6 to 1.15 for eight in ten. Most bulk selenides read about 0.7, as did Ge₂Sb₂Te₅, the best-measured film, while one laboratory's films and two Te-rich glasses mostly read high. It followed the changes among bulk Ge–Ga–Se glasses, but among like tellurides it did worse than assuming none. Other temperatures are unchecked, and many such glasses soften or crystallise below 600 K.", "at_300_k_w_per_m_k": 0.225, "along_x_y_and_z_at_300_k_w_per_m_k": [0.255, 0.218, 0.201], "by_temperature_w_per_m_k": {"100 K": 0.19, "150 K": 0.209, "200 K": 0.218, "250 K": 0.222, "300 K": 0.225, "400 K": 0.227, "500 K": 0.229, "600 K": 0.229}}, "run_times": ["r²SCAN+rVV10 relaxation, perturbation theory and Allen–Feldman sums in our DFT code (102 atoms): 650 s on 16 vCPUs (AMD EPYC)."]}